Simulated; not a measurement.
{"formula": "RbCoScS3", "space_group": "P2_1/m", "property": "band gap", "method": {"name": "HSE06, without phonons or spin–orbit coupling", "program": "dft", "known_error": "In our tests on 44 magnetic insulators of 3d metals, HSE06 missed the measured gap, mostly an edge of absorption, by 0.7 eV on average, and was usually too wide."}, "notes": ["Whether the gap is direct is judged in the zone of the magnetic cell, which is twice as large as the crystal's primitive cell and folds its bands.", "HSE06 can open a false gap in a magnetic chalcogenide, pnictide or intermetallic compound of V, Cr, Fe, Co or Ni that is really a metal, or make a real gap far too wide: in one of our tests three times the measured one.", "The remaining notes are on the crystal's structure and ground state.", "r²SCAN's large moments can open a gap in a chalcogenide or pnictide of Fe, Co or Ni that is really a metal, as FeSe is, though a real gap may also be over twice as wide.", "r²SCAN can choose the wrong magnetic order, or give one to a crystal that really has none."], "values": {"band_gap_eV": 2.23, "gap_type": "indirect", "least_direct_gap_eV": 2.74}, "structure": {"cell": {"a": 8.808, "b": 3.807, "c": 9.389, "beta": 111.86}, "sites": [["Rb", "2e", 0.2164, 0.25, 0.2405], ["Co", "2e", 0.0813, 0.25, 0.609], ["Sc", "2e", 0.6677, 0.25, 0.134], ["S", "2e", 0.1288, 0.25, 0.8612], ["S", "2e", 0.5231, 0.25, 0.8466], ["S", "2e", 0.8104, 0.25, 0.4555]], "relaxed_in": "r²SCAN", "starting_structure": "a calculated one from the Open Quantum Materials Database"}, "ground_state": {"method": "r²SCAN", "program": "dft", "energy_above_hull_meV_per_atom": 5, "band_gap_eV": 0.79, "magnetic_order": "antiferromagnetic"}, "run_times": {"this_property": ["HSE06 single point with band energies (24 atoms, 18 k-points, bands at 9 k-points, spin-polarised): 93 s on 32 vCPUs (Intel Xeon)."]}}